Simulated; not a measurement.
{"formula": "La2Rh3PtIn2", "space_group": "P3m1", "property": "electric field gradients and quadrupole couplings", "method": {"name": "r²SCAN", "program": "dft", "known_error": "These runs use's own PAW data, which differ from the ground state's."}, "notes": ["The gradients are for atoms at rest. Vzz is the tensor's principal value of largest size. A coupling is the size of eQVzz/h, for the isotope's tabulated quadrupole moment Q (Stone, IAEA, INDC(NDS)-0833, 2021). A site's number counts its element's sites in the structure's order.", "Spin–orbit coupling is left out, which can move the gradients at and beside Pt and In. In our tests it moved some heavy elements' by next to nothing, and Bi's in Bi₂Se₃ by over half.", "We haven't compared a gradient at Pt with measurement, so the known error doesn't cover it."], "structure": {"cell": {"a": 4.571, "c": 9.378}, "sites": [["La", "1a", 0, 0, 0], ["La", "1b", "1/3", "2/3", 0.4912], ["Rh", "1a", 0, 0, 0.3222], ["Rh", "1a", 0, 0, 0.6666], ["Rh", "1b", "1/3", "2/3", 0.1695], ["Pt", "1b", "1/3", "2/3", 0.8241], ["In", "1c", "2/3", "1/3", 0.2458], ["In", "1c", "2/3", "1/3", 0.7402]], "relaxed_in": "r²SCAN", "starting_structure": "a calculated one from the Open Quantum Materials Database"}, "values": {"sites": {"La1": {"Vzz_1e21_V_per_m2": -8.18, "asymmetry": 0.0, "isotope": "139La", "quadrupole_coupling_size_MHz": 40.7, "highest_NQR_line_MHz": 8.73}, "La2": {"Vzz_1e21_V_per_m2": -9.12, "asymmetry": 0.0, "isotope": "139La", "quadrupole_coupling_size_MHz": 45.4, "highest_NQR_line_MHz": 9.73}, "Rh1": {"Vzz_1e21_V_per_m2": 1.55, "asymmetry": 0.0}, "Rh2": {"Vzz_1e21_V_per_m2": -0.41, "asymmetry": 0.0}, "Rh3": {"Vzz_1e21_V_per_m2": 2.03, "asymmetry": 0.0}, "Pt": {"Vzz_1e21_V_per_m2": 6.34, "asymmetry": 0.0, "Vzz_axis": "along c"}, "In1": {"Vzz_1e21_V_per_m2": 14.5, "asymmetry": 0.0, "isotope": "115In", "quadrupole_coupling_size_MHz": 270, "highest_NQR_line_MHz": 45.0}, "In2": {"Vzz_1e21_V_per_m2": 16.1, "asymmetry": 0.0, "isotope": "115In", "quadrupole_coupling_size_MHz": 301, "highest_NQR_line_MHz": 50.2}}}, "ground_state": {"method": "r²SCAN", "program": "dft", "energy_above_hull_meV_per_atom": 79, "magnetic_order": "none"}, "notes_on_the_results": {"notes": ["By Löwdin's projections in the DFT code, Pt's d orbitals hold 9.07 electrons, and dxy + dx²−y² − (dxz + dyz)/2 − dz² is −0.07, with z along the axis of Vzz. These counts move charge from anions to cations, so they compare only between sites with like neighbours, and to about 0.03 electron. A positive imbalance makes Vzz more positive, but uneven p orbitals, which aren't counted, often outweigh it.", "The gradient at Pt is what is left of large parts that cancel.", "At La1, La2, Rh1, Rh2, Rh3, In1 and In2, a coarser mesh of k-points may change the gradient by up to a quarter, or by 0.04 × 10²¹ V/m² where it is small."]}, "run_times": {"this_property": ["r²SCAN single point with electric field gradients (8 atoms, 2,916 k-points): 2.1 min on 4 vCPUs (Intel Xeon).", "r²SCAN single point with electric field gradients on a coarser k-mesh as a check (8 atoms, 1,344 k-points): 26 s on 4 vCPUs (Intel Xeon).", "r²SCAN single point (8 atoms, 576 k-points): 50 s on 4 vCPUs (Intel Xeon).", "Together these used 14 vCPU-minutes."]}}